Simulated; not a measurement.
{"material": "amorphous Pr₀.₆Zr₀.₄O₁.₀₃N₀.₄₄ on 4H-SiC", "family": "amorphous insulators on GaN and silicon carbide", "design": {"channel": "4H-SiC", "host": "Pr", "guest": "Zr", "share": 0.4, "nitrogen": 0.3}, "what": "one cell of amorphous Pr₀.₆Zr₀.₄O₁.₀₃N₀.₄₄", "formula": "Pr24Zr16N18O41", "method": "Quenched from the melt with the learned potential PET-MAD, which also gave the vibrations, and relaxed with its cell in r²SCAN (our DFT code). The gap with vibrations is from one snapshot, so its difference from the gap at rest is noisy. A gap is at Γ. It passes over one filled level for every 20 anions, and up to as many empty ones that are spread over fewer than ten atoms. The optical permittivity is from r²SCAN in VASP.", "check_against_measurements": {"summary": "Barriers for holes were compared with 18 photoemission values from three groups, mostly of simple oxides on GaN. A change of insulator within one group's values was 0.63 eV off, against 1.03 eV for predicting no change, but among the metal oxides alone it was hardly better than predicting no change. Barriers for electrons failed the same check (1.6 eV off, no better than no change), and oxynitrides, the interface's own dipole and the other properties are unchecked.", "properties": {"barrier for holes": {"bar": "missed, with an error in a change of 0.63 eV, where 0.5 was allowed and predicting no change gives 1.03", "least_change_taken_as_resolved": "0.65 eV"}}, "failed": {"barrier for electrons": "an error in a change of 1.63 eV, against a bar of 0.50 and 1.60 for predicting no change"}}, "known_limit": "Against 12 measured cases on GaN and SiC, ten of this method's conduction edges were within about 0.8 eV, as often high as low. MgO's was about 3 eV too low, and that of an oxide of Al and Ti 1.5 eV too high. So a change in the barrier for electrons between insulators was no better than predicting none. Where our DFT code holds a lanthanide's 4f shell in the core, it uses pslibrary's PAW files with an added f projector. That projector was set by agreement with VASP, so a repeat in VASP isn't wholly independent.", "caveats": ["The learned potential treated Pr as La. DFT has Pr with its 4f shell in the core, so the edges leave out any 4f levels.", "By our own rule, a cell is partly crystallised if its cations' strongest Bragg peak is over half a perfect crystal's. Glassy ones have 0.15 to 0.4 of it, and some lie between.", "The hybrid's gaps of these glasses can miss those of real films by about 2 eV either way. Silica's is 9.9 eV against a measured 8.9 (Afanas'ev and Stesmans, 2000), and MgO's barriers on GaN are 2.3 eV for holes and 0.1 for electrons, against a measured 1.2 and 2.8 (Supardan and colleagues, 2019)."], "quench_ps": 13.8, "partly_crystallised": false, "density_g_cm3": 5.921, "optical_permittivity_zz": 5.132, "gap_ev": {"r2scan": 2.72, "hse06": 3.464, "dielectric_dependent_pbe0": 3.787, "dielectric_dependent_pbe0_with_vibrations": 3.573}, "cations": {"Pr": {"anions_around": 6.083, "median_bond_angstrom": 2.441}, "Zr": {"anions_around": 5.625, "median_bond_angstrom": 2.131}}, "largest_force_left_ev_angstrom": 0.05, "structure_from_learned_potential": {"lattice_angstrom": [[11.76, 0.0, 0.0], [0.0, 11.76, 0.0], [0.0, 0.0, 11.76]], "sites_fractional": [["Zr", 0.1258, 0.3487, 0.4756], ["Zr", 0.2466, 0.8495, 0.0165], ["N", 0.8114, 0.1517, 0.9229], ["Pr", 0.4203, 0.7705, 0.4837], ["Pr", 0.0056, 0.8739, 0.5366], ["O", 0.0582, 0.353, 0.0772], ["Zr", 0.7456, 0.6642, 0.1158], ["Pr", 0.7027, 0.9767, 0.0165], ["O", 0.2216, 0.3485, 0.6454], ["O", 0.1635, 0.8611, 0.1666], ["Zr", 0.1778, 0.6466, 0.5138], ["N", 0.472, 0.3582, 0.5947], ["Zr", 0.8693, 0.2377, 0.7872], ["Pr", 0.4256, 0.5224, 0.068], ["N", 0.5956, 0.9332, 0.2374], ["O", 0.0633, 0.1838, 0.8287], ["O", 0.8452, 0.1202, 0.6559], ["Zr", 0.4819, 0.8079, 0.155], ["O", 0.0083, 0.2865, 0.6032], ["N", 0.8243, 0.7745, 0.223], ["Pr", 0.6032, 0.2223, 0.908], ["Pr", 0.1889, 0.2045, 0.9935], ["Zr", 0.1559, 0.1866, 0.6793], ["N", 0.337, 0.8564, 0.7705], ["O", 0.0609, 0.1087, 0.1188], ["N", 0.8543, 0.6081, 0.9927], ["N", 0.3041, 0.6297, 0.3874], ["O", 0.7913, 0.5319, 0.2281], ["Pr", 0.0131, 0.4898, 0.6962], ["O", 0.2147, 0.0068, 0.9467], ["Zr", 0.152, 0.3998, 0.2186], ["N", 0.0465, 0.2931, 0.3292], ["Pr", 0.5125, 0.7675, 0.8461], ["O", 0.2679, 0.3582, 0.3646], ["Pr", 0.7048, 0.9894, 0.6749], ["Pr", 0.6838, 0.4, 0.3174], ["Zr", 0.2211, 0.6961, 0.789], ["Zr", 0.677, 0.1022, 0.2702], ["O", 0.8196, 0.0385, 0.1677], ["Pr", 0.9676, 0.9078, 0.1644], ["O", 0.9959, 0.9996, 0.3833], ["N", 0.3791, 0.8345, 0.2932], ["Zr", 0.3975, 0.026, 0.8724], ["Pr", 0.1418, 0.1026, 0.3126], ["Pr", 0.0232, 0.982, 0.8482], ["Pr", 0.4195, 0.4743, 0.4182], ["O", 0.8931, 0.8961, 0.7135], ["O", 0.9224, 0.3965, 0.8524], ["O", 0.3152, 0.6045, 0.6244], ["O", 0.0886, 0.738, 0.3775], ["O", 0.6791, 0.7762, 0.9759], ["N", 0.5303, 0.1633, 0.3446], ["N", 0.0646, 0.5138, 0.4902], ["N", 0.4287, 0.8904, 0.0064], ["O", 0.1935, 0.1688, 0.5019], ["O", 0.3958, 0.1734, 0.968], ["Pr", 0.733, 0.4851, 0.8664], ["Pr", 0.3965, 0.1906, 0.5295], ["O", 0.6221, 0.1632, 0.1086], ["O", 0.3259, 0.7009, 0.1083], ["Zr", 0.6365, 0.3917, 0.6137], ["O", 0.2176, 0.8251, 0.5388], ["N", 0.1139, 0.5684, 0.1992], ["N", 0.5703, 0.0256, 0.8331], ["O", 0.3255, 0.091, 0.2405], ["Zr", 0.2249, 0.7127, 0.2558], ["Zr", 0.7307, 0.8536, 0.3539], ["O", 0.5649, 0.6536, 0.1404], ["O", 0.0902, 0.6877, 0.6686], ["O", 0.8434, 0.5934, 0.7201], ["O", 0.6686, 0.7984, 0.7193], ["O", 0.111, 0.008, 0.6612], ["O", 0.6176, 0.5162, 0.4719], ["O", 0.8469, 0.7616, 0.4631], ["N", 0.3148, 0.1155, 0.7213], ["O", 0.2853, 0.3609, 0.1098], ["O", 0.55, 0.418, 0.9591], ["Pr", 0.9456, 0.6105, 0.3341], ["Pr", 0.7132, 0.6609, 0.5819], ["O", 0.6134, 0.777, 0.4468], ["N", 0.4096, 0.9798, 0.5063], ["O", 0.3752, 0.6223, 0.8673], ["N", 0.7105, 0.3133, 0.7585], ["Pr", 0.8984, 0.2206, 0.109], ["O", 0.7911, 0.2363, 0.2821], ["Pr", 0.8801, 0.1864, 0.4681], ["Pr", 0.0431, 0.5462, 0.9958], ["Zr", 0.4408, 0.9989, 0.3311], ["Pr", 0.4412, 0.2384, 0.1709], ["N", 0.1289, 0.764, 0.9182], ["O", 0.6052, 0.5358, 0.7147], ["O", 0.7492, 0.329, 0.4957], ["O", 0.164, 0.5279, 0.8286], ["Pr", 0.3663, 0.4566, 0.7415], ["O", 0.7471, 0.0141, 0.4207], ["O", 0.4962, 0.4232, 0.2406], ["Zr", 0.2817, 0.9539, 0.6382], ["Pr", 0.8425, 0.7552, 0.8464], ["O", 0.8944, 0.904, 0.9769]]}, "structure_after_r2scan": {"lattice_angstrom": [[11.58, 0.233, -0.127], [0.233, 12.137, 0.078], [-0.127, 0.078, 11.48]], "sites_fractional": [["Zr", 0.1226, 0.3422, 0.4765], ["Zr", 0.2507, 0.8452, 0.9905], ["N", 0.8118, 0.1724, 0.9457], ["Pr", 0.4111, 0.7783, 0.4661], ["Pr", 0.0106, 0.8617, 0.5427], ["O", 0.0531, 0.3406, 0.0862], ["Zr", 0.7481, 0.669, 0.1135], ["Pr", 0.7028, 0.9793, 0.0227], ["O", 0.2135, 0.3478, 0.6759], ["O", 0.152, 0.8422, 0.1333], ["Zr", 0.1787, 0.6367, 0.4987], ["N", 0.4728, 0.3555, 0.6014], ["Zr", 0.873, 0.2429, 0.8033], ["Pr", 0.4225, 0.5238, 0.0696], ["N", 0.5918, 0.936, 0.236], ["O", 0.0698, 0.1805, 0.8413], ["O", 0.8499, 0.1206, 0.6788], ["Zr", 0.487, 0.8071, 0.1491], ["O", 0.0084, 0.2856, 0.6045], ["N", 0.8223, 0.7761, 0.2257], ["Pr", 0.6032, 0.2292, 0.9092], ["Pr", 0.1916, 0.1824, 0.0188], ["Zr", 0.1634, 0.1897, 0.6919], ["N", 0.3557, 0.862, 0.7686], ["O", 0.0576, 0.0937, 0.1375], ["N", 0.8588, 0.6082, 0.9934], ["N", 0.3096, 0.6327, 0.3709], ["O", 0.7917, 0.5345, 0.2308], ["Pr", 0.0193, 0.4897, 0.6897], ["O", 0.2169, 0.0047, 0.9436], ["Zr", 0.1528, 0.3988, 0.2207], ["N", 0.0431, 0.2809, 0.3344], ["Pr", 0.5186, 0.7604, 0.8459], ["O", 0.2694, 0.3599, 0.3662], ["Pr", 0.7131, 0.9844, 0.6698], ["Pr", 0.6897, 0.407, 0.3221], ["Zr", 0.2218, 0.7039, 0.7607], ["Zr", 0.6695, 0.1011, 0.2808], ["O", 0.8128, 0.036, 0.1859], ["Pr", 0.9698, 0.9107, 0.1799], ["O", 0.999, 0.9889, 0.3848], ["N", 0.3697, 0.8412, 0.2747], ["Zr", 0.4111, 0.0281, 0.873], ["Pr", 0.1427, 0.1005, 0.333], ["Pr", 0.0228, 0.9847, 0.8444], ["Pr", 0.4164, 0.4755, 0.4272], ["O", 0.8964, 0.8945, 0.7086], ["O", 0.9323, 0.3999, 0.8539], ["O", 0.3156, 0.585, 0.6085], ["O", 0.0921, 0.7427, 0.367], ["O", 0.6874, 0.786, 0.9792], ["N", 0.5134, 0.1529, 0.3499], ["N", 0.0679, 0.5088, 0.4744], ["N", 0.438, 0.8892, 0.0004], ["O", 0.2065, 0.1827, 0.5097], ["O", 0.397, 0.1691, 0.9722], ["Pr", 0.7396, 0.4906, 0.8651], ["Pr", 0.4087, 0.1844, 0.5357], ["O", 0.617, 0.1696, 0.1174], ["O", 0.3285, 0.7004, 0.0918], ["Zr", 0.6357, 0.3989, 0.6195], ["O", 0.2224, 0.8036, 0.5712], ["N", 0.1133, 0.5631, 0.1909], ["N", 0.5843, 0.0383, 0.8343], ["O", 0.3068, 0.1048, 0.2149], ["Zr", 0.2196, 0.7067, 0.2339], ["Zr", 0.73, 0.856, 0.3593], ["O", 0.5676, 0.6504, 0.1197], ["O", 0.0771, 0.6745, 0.645], ["O", 0.8461, 0.5938, 0.7254], ["O", 0.6748, 0.7974, 0.7206], ["O", 0.1112, 0.0145, 0.6521], ["O", 0.6165, 0.5184, 0.4738], ["O", 0.8489, 0.758, 0.4692], ["N", 0.3242, 0.1075, 0.7188], ["O", 0.2827, 0.3699, 0.106], ["O", 0.5189, 0.4168, 0.9374], ["Pr", 0.945, 0.6176, 0.3276], ["Pr", 0.7113, 0.6619, 0.5839], ["O", 0.6101, 0.7794, 0.4442], ["N", 0.3796, 0.98, 0.4843], ["O", 0.3713, 0.6323, 0.8552], ["N", 0.7144, 0.3236, 0.767], ["Pr", 0.8987, 0.2125, 0.133], ["O", 0.7795, 0.2306, 0.2992], ["Pr", 0.8787, 0.1845, 0.4843], ["Pr", 0.0405, 0.5187, 0.9879], ["Zr", 0.4235, 0.0029, 0.3111], ["Pr", 0.4391, 0.2472, 0.1743], ["N", 0.1268, 0.7941, 0.8712], ["O", 0.6046, 0.5446, 0.7171], ["O", 0.7502, 0.3301, 0.5062], ["O", 0.1623, 0.543, 0.825], ["Pr", 0.3694, 0.4569, 0.7559], ["O", 0.7402, 0.0104, 0.4426], ["O", 0.5014, 0.4227, 0.2434], ["Zr", 0.282, 0.9564, 0.6378], ["Pr", 0.8518, 0.7591, 0.8517], ["O", 0.8939, 0.9122, 0.9782]]}, "run_times": ["r²SCAN and HSE06 on the channel's crystal in our DFT code (8 atoms): 8 s on 16 vCPUs (Intel Xeon).", "melt, quench and vibrations of the glass with PET-MAD, 6 runs (99 atoms): 1,447 to 1,537 s each on 4 vCPUs (AMD EPYC).", "r²SCAN relaxation of the glass in our DFT code, 6 runs (99 atoms): 322 to 1,583 s each on 16 vCPUs (Intel Xeon).", "levels of the glass in our DFT code, once with HSE06 and twice with dielectric-dependent PBE0, 6 runs (99 atoms): 261 to 982 s each on 16 vCPUs (AMD EPYC, Intel Xeon).", "melt and quench of the insulator on the channel with PET-MAD, 10 runs (270 atoms): 1,087 to 1,876 s each on 16 vCPUs (AMD EPYC).", "r²SCAN relaxation of the stack in our DFT code, 10 runs (366 atoms): 332 to 1,128 s each on 16 vCPUs (AMD EPYC, Intel Xeon)."]}